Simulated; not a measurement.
{"formula": "NiZnSi", "space_group": "Pnma", "property": "relaxed structure and formation energy", "method": {"name": "r²SCAN", "program": "dft", "known_error": "On alloys and other crystals with few anions or none in our tests, it missed measured formation enthalpies by 0.05 eV per atom and volumes by 1.5% on average. Its competing phases and elements may have used any of our builds. Put on one zero, their energies agreed within 0.13 meV per atom in nine of ten, but about one magnetic run in fifty ended in another state."}, "notes": ["The hull is built from a list of measured and predicted phases of these elements, in the same method. Most of those were relaxed by a learned potential and then loosely by DFT, which in a few left the potential's cell as it was.", "In our tests the cohesive energies of 22 transition metals missed by 0.4 eV per atom on average, and a compound carries its elements' errors in proportion.", "The states at the Fermi level are averaged over about 0.1 eV.", "The formation energy is relative to ferromagnetic fcc Ni, hcp Zn and diamond Si.", "Our list of phases has no other structure of this formula, so none was compared."], "values": {"formation_energy_eV_per_atom": -0.26, "energy_above_hull_meV_per_atom": 84, "cohesive_energy_eV_per_atom": 3.86, "band_gap_eV": 0.0, "states_at_fermi_level_per_eV_per_atom": 0.28, "unenhanced_sommerfeld_coefficient_mJ_per_K2_per_mol_of_atoms": 0.66, "density_g_per_cm3": 6.71, "volume_Å3_per_atom": 12.54, "magnetic_order": "none", "dimensions_of_bonding": 3, "is_polar": false, "nearest_neighbours_Å": {"Ni–Si": 2.29, "Ni–Zn": 2.48}, "neighbours": {"Ni": "4 Si (1 at 2.29, 1 at 2.35 and 2 at 2.36 Å) and 5 Zn (2 at 2.48, 2 at 2.54 and 1 at 2.73 Å)", "Zn": "5 Ni (2 at 2.48, 2 at 2.54 and 1 at 2.73 Å), 4 Si (1 at 2.59, 2 at 2.64 and 1 at 2.96 Å) and 2 Zn at 2.93 Å", "Si": "4 Ni (1 at 2.29, 1 at 2.35 and 2 at 2.36 Å), 2 Si at 2.56 Å and 4 Zn (1 at 2.59, 2 at 2.64 and 1 at 2.96 Å)"}, "shortest_distances_of_other_pairs_Å": {"Ni–Ni": 3.11}, "lowest_mixture_of_other_formulas": [{"formula": "Ni2Zn3Si", "space_group": "Fd-3m", "share_of_atoms": 0.571, "formation_energy_eV_per_atom": -0.328, "structure_is_from": "the Materials Project"}, {"formula": "Ni3ZnSi5", "space_group": "C2/c", "share_of_atoms": 0.429, "formation_energy_eV_per_atom": -0.366, "structure_is_by_analogy": true}], "energy_above_that_mixture_meV_per_atom": 84}, "structure": {"cell": {"a": 5.638, "b": 3.576, "c": 7.466}, "sites": [["Ni", "4c", 0.2175, 0.25, 0.1619], ["Zn", "4c", 0.4637, 0.25, 0.8474], ["Si", "4c", 0.3455, 0.25, 0.4607]], "relaxed_in": "r²SCAN", "before_relaxation": {"source": "a calculated one from the Open Quantum Materials Database", "space_group": "Pnma", "cell": {"a": 5.203, "b": 3.826, "c": 7.573}, "sites": [["Ni", "4c", 0.235, 0.25, 0.1576], ["Zn", "4c", 0.4423, 0.25, 0.8334], ["Si", "4c", 0.3351, 0.25, 0.4649]]}}, "notes_on_the_results": {"notes": ["DFT reaches this structure both by itself and after a learned potential has taken the relaxation's first steps. No distortion of lower symmetry was looked for, except any that an order of spins or orbitals brings, so the crystal may be unstable against one.", "No lower state came from starting with parallel spins.", "Its electrons could fill whole bands, but these overlap the next by at least 1.47 eV."]}, "run_times": {"relaxation_and_ground_state": ["The learned potential PET-OMat, first guess at the structure, which DFT may not use (12 atoms): 11 s on 4 vCPUs (AMD EPYC).", "r²SCAN single point, 6 runs (12 atoms): from 17 s (240 k-points, light settings) to 37 s (600 k-points) on 4 vCPUs (Intel Xeon), summing to 2.5 min.", "r²SCAN relaxation, 2 runs (12 atoms): 10 s (240 k-points, 7 steps) and 18 s (600 k-points, 5 steps) on 16 vCPUs (Intel Xeon).", "r²SCAN relaxation, 2 runs (12 atoms): 17 s (96 k-points, 3 steps) and 25 s (108 k-points, 7 steps) on 4 vCPUs (Intel Xeon).", "r²SCAN single point with band energies (12 atoms, 320 k-points, bands at 270 k-points): 12 s on 16 vCPUs (Intel Xeon).", "Together these used 24 vCPU-minutes."]}}